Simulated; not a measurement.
{"formula": "Cs2AuIF8", "space_group": "Immm", "property": "spin–orbit splittings at the band edges", "method": {"name": "r²SCAN with spin–orbit coupling", "program": "dft", "known_error": "In our tests on 11 semiconductors with no atom heavier than tellurium, r²SCAN's split-off energies were typically 5% under the measured ones (in Carrier and Wei, arXiv:cond-mat/0403409), while its gaps are usually too narrow, and its spin splittings have had only one test against measurement (Sakano et al., arXiv:1205.3005)."}, "notes": ["The bands, and so the gap, were made self-consistent with spin–orbit coupling, with no atom moved.", "The crystal has an inversion, which with time reversal keeps every level twofold, so no band's spins are split.", "Coordinates of k are in the reciprocal axes of the conventional cell.", "The remaining notes are on the crystal's structure and ground state.", "In our tests on compounds of Rh, Ir, Pd, Pt or Au with oxygen or a halogen, the gap in r²SCAN was typically 30 to 50% narrower than HSE06's, which may itself be too wide."], "structure": {"cell": {"a": 5.382, "b": 6.88, "c": 12.72}, "sites": [["Cs", "4i", 0, 0, 0.2188], ["Au", "2b", 0, 0.5, 0.5], ["I", "2d", 0.5, 0, 0.5], ["F", "4g", 0, 0.2043, 0], ["F", "4j", 0.5, 0, 0.339], ["F", "8l", 0, 0.3059, 0.3897]], "relaxed_in": "r²SCAN", "starting_structure": "a calculated one, made by putting other elements into a structure from the Materials Project or the Crystallography Open Database and relaxing it with the learned potential PET-OMat"}, "values": {"r²SCAN_gap_without_the_coupling_eV": 2.0, "r²SCAN_gap_with_the_coupling_eV": 2.14, "valence_top_at": "near k = (0, 0.54, 0)", "conduction_bottom_at": "near k = (0.22, 0, 1)", "valence_spin_splitting_meV": 0, "valence_spin_splitting_coefficient_α_eV_Å": 0, "conduction_spin_splitting_meV": 0, "conduction_spin_splitting_coefficient_α_eV_Å": 0}, "ground_state": {"method": "r²SCAN", "program": "dft", "energy_above_hull_meV_per_atom": 21, "magnetic_order": "none"}, "notes_on_the_results": {"notes": ["Without the coupling, neither edge is a threefold level that lies clear of the other bands, so no split-off energy is given."]}, "run_times": {"this_property": ["r²SCAN+SOC single point with band energies (12 atoms, 48 k-points, with a search for the band edges over many further k-points): 21 s on 16 vCPUs (Intel Xeon)."]}}